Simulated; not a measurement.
{"reaction": "[TaF5]2 → 2 TaF5", "what": "Splitting the dimer of tantalum pentafluoride, in the gas", "about": "Each species is calculated as one uncharged molecule in vacuum, in its lowest form found, whatever its form in a real solid, liquid or vapour. Molecules are chosen to fill series, and some have never been made.", "series": ["Splitting the dimer of MF5, in the gas", "Splitting the dimer of TaZ5, in the gas"], "method": {"program": "The DFT code, in Gaussian basis sets, with all electrons and scalar relativity (X2C).", "structures": "Shapes, conformers and spins were searched with the learned potential OrbMol-v2. The lowest few of each spin were then relaxed in PBE0-D3(BJ), which also gave the harmonic vibrations. That used x2c-TZVPPall on C and H, and the energies' basis on other atoms.", "energies": "Single points on those structures, each with a search for lower electronic states, in x2c-TZVPPall (quadruple zeta from K on) with added diffuse functions, and with no counterpoise correction. Open shells are unrestricted, and so is a singlet where that lowers it. Each species has the spin that is lowest in ωB97M-V, which is the main method. ωB97M(2) is a double hybrid.", "CCSD(T)": "On restricted Hartree–Fock orbitals, in x2c-TZVPPall, plus MP2's change on going to x2c-QZVPPall with added diffuse functions. Hf to Hg instead have cc-pwCVTZ-PP and cc-pwCVQZ-PP, with core potentials. The valence is correlated, with any shells just under it, and the rest is frozen. It isn't extrapolated to a complete basis.", "thermal_terms": "An ideal gas at 1 bar, of rigid rotors with PBE0-D3(BJ)'s unscaled harmonic vibrations. The entropy of modes under about 100 cm⁻¹ is damped by Grimme's formula. Only one conformer counts, so entropies and free energies of floppy molecules are rough. All the methods share these terms, and the spin–orbit shift.", "charges_and_bond_orders": "Intrinsic charges and spin populations come from the DFT code's own form of intrinsic atomic orbitals, and bond orders are Wiberg–Mayer indices in similar orbitals.", "spin_orbit_coupling": "Its shift is that of self-consistent two-component PBE0, in a triple-zeta basis with spin–orbit core potentials on heavy atoms. A light degenerate radical has its first-order lowering instead, and a free F, Cl or Br atom has its hydride's shift plus that lowering (an atom's from the DFT code's built-in PBE atom)."}, "check_against_measurements": "This reaction counts as unchecked, as the check had too few cases like it. On 20 measured enthalpies of splitting dimers (halides of Li, Na, K, Al, Ga, In, Sn and Fe, and Al2Me6), ωB97M-V is off by a mean of 5 kJ/mol (3.1%), and passes the marks that were set beforehand.", "check_of_the_search": "Of 139 random reactions that were searched again, with 2.5 times the effort and other random starts, 0 of 263 species and 2 of 32 saddles came out over 4 kJ/mol lower. The largest fall in a barrier was 41 kJ/mol (13%). The reaction enthalpies moved by a mean of 0.1 kJ/mol (0.04%). That leaves out 1 whose repeat hadn't ended.", "products_less_reactants": {"enthalpy_at_298_K_kJ_per_mol": {"ωB97M-V": 109.3, "PBE0-D3(BJ)": 86.3, "r²SCAN-D4": 100.7, "ωB97M(2)": 114.3, "CCSD(T)": 117.0}, "agreement": "The 5 values agree on its sign. They span 31 kJ/mol, or 28% of ωB97M-V's.", "its_parts_kJ_per_mol": {"ωB97M-V electronic energy": 115.0, "spin–orbit shift": -1.1, "PBE0-D3(BJ) zero-point energy": -3.8, "heating to 298 K": -0.8}, "PBE0-D3(BJ)_entropy_at_298_K_J_per_mol_K": 176, "ωB97M-V_Gibbs_energy_at_1_bar_kJ_per_mol": {"298 K": 57, "500 K": 19, "700 K": -17}, "D3(BJ)_dispersion's_part_of_PBE0's_value_kJ_per_mol": 12.3}, "ceilings_on_the_rate": {"method": "A rough ceiling, as no path was searched: the equilibrium constant, times the rate at which the two products would rejoin if every collision of hard spheres 5 Å across did so, and at most kT/h. A barrier to rejoining, a change of spin or the need to line up makes the real rate lower, perhaps by powers of ten. It's the forward rate alone, in the high-pressure limit, so a small molecule at a reactor's pressure can be far slower, and a surface far faster. The rates aren't checked against measurements, and an error of 10 kJ/mol changes one 8-fold at 300 °C. The methods share their entropies, whose error can be tenfold too, and isn't in the spread.", "200 °C": {"log10_of_the_rate_per_s": {"ωB97M-V": 6.5, "PBE0-D3(BJ)": 9.1, "r²SCAN-D4": 7.5, "ωB97M(2)": 6.0, "CCSD(T)": 5.7}, "spread_across_methods_in_powers_of_ten": 3.4, "in_ωB97M-V": {"set_by": "the products' parting", "ΔH_kJ_per_mol": 106, "log10_of_the_prefactor_of_exp(−ΔH/RT)_per_s": 18.3}}, "300 °C": {"log10_of_the_rate_per_s": {"ωB97M-V": 8.6, "PBE0-D3(BJ)": 10.7, "r²SCAN-D4": 9.4, "ωB97M(2)": 8.2, "CCSD(T)": 7.9}, "spread_across_methods_in_powers_of_ten": 2.8, "in_ωB97M-V": {"set_by": "the products' parting", "ΔH_kJ_per_mol": 105, "log10_of_the_prefactor_of_exp(−ΔH/RT)_per_s": 18.2}}, "400 °C": {"log10_of_the_rate_per_s": {"ωB97M-V": 10.1, "PBE0-D3(BJ)": 11.9, "r²SCAN-D4": 10.8, "ωB97M(2)": 9.7, "CCSD(T)": 9.5}, "spread_across_methods_in_powers_of_ten": 2.4, "in_ωB97M-V": {"set_by": "the products' parting", "ΔH_kJ_per_mol": 103, "log10_of_the_prefactor_of_exp(−ΔH/RT)_per_s": 18.1}}}, "species": [{"species": "[TaF5]2", "name": "tantalum pentafluoride dimer", "formula": "F10Ta2", "spin": "singlet", "starts_relaxed": {"by the learned potential": 40, "by DFT, until clearly higher": 1}, "in_PBE0-D3(BJ)": {"bonds_to_the_centre": [{"ligand": "F", "count": 4, "distances_Å": {"Ta–F": 1.86}, "bond_order": 0.83, "relaxed_force_constant_N_per_m": 469, "ligand's_intrinsic_charge_e": -0.46}, {"ligand": "F", "count": 4, "distances_Å": {"Ta–F": 1.831}, "bond_order": 0.91, "relaxed_force_constant_N_per_m": 519, "ligand's_intrinsic_charge_e": -0.41}, {"ligand": "F", "count": 2, "binds": "bridging", "distances_Å": {"Ta–F": [2.09, 2.09]}, "sum_of_those_bonds'_orders": 0.74, "ligand's_intrinsic_charge_e": -0.51}], "angles_degrees": {"F–Ta–F": [70, 84, 93, 95, 103, 164, 165]}, "distance_between_the_centres_Å": 3.418, "bond_order_between_the_centres": 0.0, "centre's_charge_e": {"intrinsic": 2.25, "Bader": 3.29}, "dipole_moment_D": 0.0, "highest_filled_level_eV": -12.5, "orbital_gap_eV": 9.38, "zero_point_energy_kJ_per_mol": 62.7, "entropy_at_298_K_J_per_mol_K": 523, "strongest_harmonic_infrared_bands_[cm⁻¹,km/mol]": [[447, 343], [685, 146], [697, 466], [725, 301], [745, 92]], "atoms_Å": "Ta 0.000 0.000 0.000; F -1.326 -1.048 -0.776; F -0.459 -0.427 1.720; F 0.093 0.886 -1.891; F 1.136 1.390 0.488; F 1.353 -1.178 -0.365; Ta -1.338 2.403 -2.029; F -0.012 3.451 -1.254; F -0.878 2.830 -3.749; F -1.431 1.517 -0.139; F -2.474 1.013 -2.517; F -2.691 3.581 -1.665"}}, {"species": "TaF5", "name": "tantalum pentafluoride", "formula": "F5Ta", "spin": "singlet", "starts_relaxed": {"by the learned potential": 16, "by DFT, until clearly higher": 3}, "in_PBE0-D3(BJ)": {"bonds_to_the_centre": [{"ligand": "F", "count": 2, "distances_Å": {"Ta–F": 1.873}, "bond_order": 0.8, "relaxed_force_constant_N_per_m": 454, "ligand's_intrinsic_charge_e": -0.48}, {"ligand": "F", "count": 3, "distances_Å": {"Ta–F": 1.839}, "bond_order": 0.87, "relaxed_force_constant_N_per_m": 495, "ligand's_intrinsic_charge_e": -0.44}], "angles_degrees": {"F–Ta–F": [90, 120, 180]}, "centre's_charge_e": {"intrinsic": 2.27, "Bader": 3.25}, "dipole_moment_D": 0.01, "highest_filled_level_eV": -12.26, "orbital_gap_eV": 9.85, "zero_point_energy_kJ_per_mol": 29.5, "entropy_at_298_K_J_per_mol_K": 350, "strongest_harmonic_infrared_bands_[cm⁻¹,km/mol]": [[105, 9], [208, 47], [241, 27], [664, 292], [715, 344]], "atoms_Å": "Ta 0.000 0.000 0.000; F 1.099 0.159 1.508; F -1.099 -0.156 -1.509; F -0.525 1.751 0.200; F -0.945 -1.343 0.828; F 1.469 -0.407 -1.029"}}], "notes_on_the_results": {"remarks": ["The dimer is bridged by 2 F."]}, "run_times": ["search over shapes, conformers and spins, with the learned potential OrbMol-v2, 2 runs (6 to 12 atoms): 14 to 142 s each on 4 vCPUs (AMD EPYC).", "PBE0-D3(BJ) relaxations and vibrations, in the DFT code (12 atoms): 1,562 s on 8 vCPUs (AMD EPYC).", "single points in four functionals, with PBE0's charges and bond orders, in the DFT code (12 atoms): 111 s on 8 vCPUs (AMD EPYC).", "PBE0-D3(BJ) relaxations and vibrations, in the DFT code (6 atoms): 264 s on 4 vCPUs (AMD EPYC).", "single points in four functionals, with PBE0's charges and bond orders, in the DFT code (6 atoms): 43 s on 4 vCPUs (AMD EPYC).", "PBE0 single points without and with spin–orbit coupling, in the DFT code (12 atoms): 12 s on 8 vCPUs (AMD EPYC).", "CCSD(T) in a triple-zeta basis, and MP2 in a quadruple-zeta one, in the DFT code (12 atoms): 39 s on one H100.", "PBE0 single points without and with spin–orbit coupling, in the DFT code (6 atoms): 4 s on 4 vCPUs (AMD EPYC).", "CCSD(T) in a triple-zeta basis, and MP2 in a quadruple-zeta one, in the DFT code (6 atoms): 29 s on 16 vCPUs (AMD EPYC)."]}